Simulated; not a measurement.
{"what": "Modifying a surface, as before an etch: added HCl, on GaN(10-10), with one NH₂ on each top Ga and one H on each top N", "coverage": "2 HCl molecules in the cell, which is 2.0 per nm², or 1/3 for each (1×1) cell of the unreconstructed face", "series": "The coverage changes, through 1, 2, 4, 6 and 8 in the cell.", "method": "Plane-wave PAW DFT in our DFT code, with a smooth cutoff centred on 570 eV, a Γ-centred 2×2 mesh, a dipole correction, and Gaussian smearing of 0.02 eV, extrapolated to zero. Slabs and gases were relaxed in r²SCAN+rVV10. RPBE, rev-vdW-DF2 and HSE06 are single points on the r²SCAN+rVV10 structures and lattice, and of those only rev-vdW-DF2 has dispersion. The cell keeps the untreated lattice, so a modified layer can be strained. Energies have no zero-point, thermal or spin–orbit terms, and none is a barrier. Each slab's energy had a search for lower electronic states, spin-polarised ones included (a lighter one in HSE06). Each gas is the lowest of a few shapes, in each functional's own lowest spin, which needn't be the measured ground state.", "starting_surface": "Ga₄₈H₃₆N₆₀, over 98.6 Å². The slab was cut from the bulk crystal, with 4 bilayers and the same ending on its back. That and the lowest 2 bilayers are held. The best arrangements from annealing with the learned potential PET-MAD-S were at most 0.01 eV lower in DFT.", "search": "Basin hopping with short anneals, on the learned potentials PET-MAD-XS and PET-MAD-S (1.6), which have no spin, tried 5,088 structures, with the added atoms on the surface, in its bonds and beneath it. The lowest structures on like materials, at a neighbouring coverage (after a further search) and with other added elements were also tried here, first on a learned potential. The surface's own atoms could move, but none was added or lost. A structure didn't count if a molecule had come off (but for a hydride that hydrogen bonds hold), if two like added atoms had bonded, if one lay among the held atoms, or if it stood over 6 Å above the starting top. DFT calculated 16 of them and relaxed 15, with PET-MAD-S choosing the optimiser's steps. The lowest in this cell needn't be the real surface's form, nor one that it can reach.", "known_errors": "This surface's values haven't been checked against measurements. On elemental metals, r²SCAN+rVV10 overbound 14 measured adatoms by a mean 12% of their bonds (0.41 eV), and RPBE erred by 5%. Against nine measured enthalpies of reactions among main-group gases, the bare electronic energies were off by a mean 2% (0.16 eV) in r²SCAN+rVV10, 8% in RPBE, 5% in rev-vdW-DF2 and 2% in HSE06. Against four of tungsten's fluorides, which also lack spin–orbit coupling, r²SCAN+rVV10 overbound by a mean 7% (0.9 eV). Removal energies haven't been checked against measurements, and aren't etch rates. They can jump by several eV between coverages, with how well the hole heals. Of about 1,600 whose remaining atoms another calculation also reached, a fifth were over 10% lower with the rest in its lowest known form. RPBE's removal energies can be far below the others'. In one test each on Si, TiN and HfO₂, relaxing the slabs in RPBE at its own volume raised them by 1, 5 and 19% (up to 0.65 eV), which closed under a fifth of that difference. A second search, twice as hard and from another seed, ended over 0.05 eV a cell above or below the first in 3 of 78 plain overlayers, and in 33 of 76 rebuilt layers. Those 33 differed by a median 3% of the mean reaction energy (0.04 eV), and four by over 10%. On the same structures and one k-point, VASP differed from our DFT code by a mean 0.7% in both 173 reaction energies (0.01 eV) and 100 removal energies (0.03 eV).", "lowest_structure_in_r²SCAN+rVV10": "The added atoms lie on the surface, and break none of its back bonds. Still whole: 0 of the 2 HCl. Formed, and still on the surface: 3 NH₃ (3 bonded to an atom of the surface).", "reaction_energies_eV (negative is downhill)": [{"reaction": "HCl(g) → HCl(surface, split or whole)", "mean_from_the_starting_surface": {"r²SCAN+rVV10": -1.76, "RPBE": -1.11, "rev-vdW-DF2": -1.63, "HSE06": -1.48}, "methods_on_its_sign": "they agree", "mean_from_1_to_2_in_the_cell": {"r²SCAN+rVV10": -1.88, "RPBE": -1.21, "rev-vdW-DF2": -1.74, "HSE06": -1.6}}], "taking_off_an_atom": {"about": "The energy to take one atom of the surface into the gas, alone or with ligands from within 5 Å. PET-MAD-S ranked up to 12 unlike atoms that have enough within that reach, mostly with only their own and the nearest others, and DFT relaxed what the easiest of those left behind. That had no further search, so each value is an upper bound on its reaction's energy in this cell. A lone atom was taken from a modified site. Bonds and moves are net changes, since a like atom can drop into the hole. Only these products were tried.", "from_this_surface": [{"leaves_as": "NH₃(g)", "its_unpaired_electrons_in_r²SCAN+rVV10": 0, "energy_eV": {"r²SCAN+rVV10": 1.09, "RPBE": 0.43, "rev-vdW-DF2": 0.99, "HSE06": 0.83}, "methods_on_the_sign": "they agree", "bonds_cut": {"Ga–N": 1}, "net_bonds_gained_by_the_rest": {"Ga–Cl": 1}, "its_ligands": "It had 3 of its 3 ligands already.", "atoms_tried": 12, "largest_move_of_the_rest_Å": 2.61}]}, "the_modified_layer": {"about": "All in r²SCAN+rVV10, as means over each group. For the surface's own atoms, two numbers are the values before and after the modification. Bonds are judged by distance. A back bond joins two of the starting surface's atoms, other than H and terminal groups, and counts as broken once it's 25% longer or another atom has gone into it. ICOHP (more negative for a stronger covalent bond, and not a bond energy) and the bond order ICOBI come from our DFT code's own, still provisional projection, and compare only between bonds of the same elements. Bader's charges are left out where their basins are in doubt. Löwdin's depend on the projection, and show only trends.", "added_atoms": [{"atoms": "2 Cl, held by hydrogen bonds alone", "Bader_charge_e": -0.78, "Löwdin_charge_e": -0.63}, {"atoms": "2 H, bonded to 1 N", "height_over_those_Å": 0.26, "Bader_charge_e": 0.48, "Löwdin_charge_e": 0.32, "H–N": {"length_Å": 1.05, "ICOHP_eV": -8.43, "ICOBI": 0.75}}], "lowest_and_highest_added_atom_over_the_starting_top_Å": [-0.52, 0.32], "mean_distance_to_the_nearest_like_added_atom_Å": {"Cl": 5.93, "H": 4.71}, "the_surface's_atoms": [{"atoms": "2 N, bonded to 1 H of the added atoms", "rise_Å": 0.07, "Bader_charge_e": [-1.31, -1.28], "change_of_Löwdin_charge_e": 0.2}], "broken_back_bonds_in_the_cell": 0, "held_by_hydrogen_bonds_alone": {"Cl⁻": 2}}, "levels_eV": {"about": "The edges are the highest filled and lowest empty levels on the mesh, from the vacuum over the top face. The whole slab's are often states of its untreated back, so the upper half's take only levels with a third or more of their weight above about the starting slab's middle, and can jump by 1 eV or more as a level crosses that share. They are a thin slab's, which may be surface states, and aren't the bulk's ionisation energy or electron affinity.", "edges": {"r²SCAN+rVV10": {"before": {"whole_slab": [-5.07, -2.49], "upper_half": [-5.35, -2.49]}, "after": {"whole_slab": [-6.06, -3.48], "upper_half": [-6.14, -3.48]}}, "HSE06": {"before": {"whole_slab": [-5.7, -2.14], "upper_half": [-5.94, -2.14]}, "after": {"whole_slab": [-6.7, -3.15], "upper_half": [-6.75, -3.15]}}}, "rise_of_the_vacuum_level_over_the_held_atoms'_potential": {"r²SCAN+rVV10": 1.0, "RPBE": 0.98, "rev-vdW-DF2": 0.98, "HSE06": 1.02}}, "other_structures": {"others_that_r²SCAN+rVV10_relaxed_to_within_0.01_to_0.2_eV_a_cell": 6, "some_with_other_sites_or_bonds (which needn't be the next lowest)": [{"r²SCAN+rVV10_energy_above_this_one_eV_a_cell": 0.26, "added_atoms": "2 Cl bonded to 1 Ga; 2 H bonded to 1 N. Broken bonds of the surface's own: 0."}, {"r²SCAN+rVV10_energy_above_this_one_eV_a_cell": 0.4, "added_atoms": "2 H bonded to 1 N; 1 Cl bonded to 1 Ga; 1 Cl held by hydrogen bonds alone. Broken bonds of the surface's own: 2."}]}, "structure": {"about": "Relaxed in r²SCAN+rVV10, in Cartesian Å, and without its 96 deepest atoms.", "cell": [[10.845, 0.0, 0.0], [-4.937, 9.095, 0.0], [0.0, 0.0, 34.0]], "added": ["Cl 5.86 2.74 16.38", "Cl -4.80 8.85 16.36", "H 9.17 0.69 15.80", "H 7.11 6.07 15.54"], "others": ["H -2.14 7.55 16.11", "H 2.88 4.97 16.02", "H 5.58 6.42 16.00", "H 5.60 0.20 16.00", "H -0.19 3.31 15.98", "H 7.80 1.68 15.98", "H 0.46 1.80 15.81", "H 3.79 3.64 15.80", "H 5.96 4.81 15.79", "H 0.26 7.77 15.64", "H 1.44 3.20 15.62", "H 7.62 0.15 15.50", "H -1.42 6.20 15.45", "N 0.49 2.77 15.45", "N 2.97 4.14 15.44", "N 6.10 5.76 15.42", "N 8.26 0.96 15.40", "N -2.17 6.87 15.36", "N 0.87 8.53 15.35", "H 1.50 0.37 14.47", "H 4.44 1.98 14.46", "H 7.09 3.41 14.45", "H 4.76 8.05 14.44", "H 1.86 6.60 14.41", "Ga 2.95 4.54 13.60", "Ga -2.28 7.52 13.59", "Ga 0.48 9.05 13.57", "Ga 0.13 3.12 13.51", "Ga 5.75 6.05 13.51", "N -0.77 4.75 13.50", "Ga 8.21 1.50 13.49", "N 1.73 0.15 13.49", "N 4.51 1.69 13.48", "N 2.03 6.26 13.46", "N 7.30 3.21 13.46", "N 4.81 7.76 13.46", "N -0.92 1.70 12.66", "N 4.65 4.74 12.65", "N 1.87 3.23 12.65", "Ga -2.42 4.58 12.64", "Ga 2.78 1.53 12.63", "Ga 0.27 6.04 12.63", "N -0.61 7.77 12.62", "N 7.44 6.26 12.61", "N 7.11 0.20 12.61", "Ga 0.01 0.01 12.61", "Ga 5.58 3.04 12.60", "Ga 3.09 7.60 12.59"]}, "run_times": ["r²SCAN+rVV10 relaxation of the starting surface in our DFT code, with other functionals' single points (144 atoms): 1,325 s on 16 vCPUs (Intel Xeon).", "r²SCAN+rVV10 relaxations of a gas in our DFT code, with other functionals' single points, 2 runs (2 to 4 atoms): 56 to 291 s each on 8 vCPUs (AMD EPYC).", "r²SCAN+rVV10 relaxations with the treatment undone, in our DFT code (144 atoms): 157 s on 16 vCPUs (AMD EPYC).", "HSE06 single points in our DFT code, from r²SCAN+rVV10's states, 2 runs (144 to 148 atoms): 49 to 77 s each on one H100.", "basin hopping on the learned potentials PET-MAD-XS and PET-MAD-S (1.6), 4 runs (148 atoms): 1,557 to 2,152 s each on 16 vCPUs (Intel Xeon).", "r²SCAN+rVV10 relaxations of a coverage's candidates in our DFT code, with other functionals' single points (148 atoms): 2,379 s on 16 vCPUs (AMD EPYC).", "relaxations with a learned potential, and not DFT, 3 runs (148 atoms): 1 to 3 s each on one shared H100.", "r²SCAN+rVV10 relaxations of the surfaces that products leave behind, in our DFT code, with other functionals' single points (144 atoms): 1,148 s on 16 vCPUs (Intel Xeon)."]}